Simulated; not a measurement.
{"formula": "Ba2Pd6InB", "space_group": "R-3m", "property": "optical response and colour of a metal", "method": {"name": "r²SCAN", "program": "dft", "known_error": "In our tests on 21 metals, its reflectance near 633 nm missed the measured one by 4 percentage points in the median, but by 19 to 28 in copper, TiN and AuAl₂, and in an earlier test by 38 in VN."}, "notes": ["The spectrum is that of independent particles, without local fields or spin–orbit coupling. The free electrons' damping isn't calculated, but taken as 0.1 eV. The transitions between bands are smeared by 0.1 eV, and their lifetimes, which would smooth peaks and dips, are left out.", "A reflectance is a flat surface's at normal incidence, and the colour is that of its mirror reflection in daylight. They and ε are means over polarisations. The film is free-standing and has that mean ε, and the sunlight is AM1.5G. The sphere is far smaller than the wavelength, and a value for a range is a mean over photon energy.", "The lowest plasmon is taken as the first energy at which ε₁ rises through zero with an ε₂ under 2, or under 5 if that zero is sharp. The strongest peak of energy loss can lie far higher. Over 8 eV ε₁ often grazes zero, so the plasmon can be many eV wide, and another zero could have counted. Its energy hasn't been tested against measurement."], "values": {"unscreened_plasma_energy_of_free_electrons_eV": 3.2, "least_unscreened_plasma_energy_over_polarisations_eV": 3.03, "polarisation_of_plasmon_and_onset": "none, as they are those of the mean ε", "lowest_plasmon_eV": 10.86, "interband_onset_eV": null, "reflectance_percent": {"450 nm": 49, "550 nm": 54, "633 nm": 53, "650 nm": 51}, "permittivity_at_633_nm": {"ε1": 2.2, "ε2": 21}, "interband_ε2": {"0.5 eV": 33, "0.75 eV": 32, "1 eV": 31, "1.25 eV": 19, "1.5 eV": 14, "2 eV": 21, "3 eV": 8.7, "5 eV": 5.0}, "colour_CIELAB": {"L*": 78, "a*": -1, "b*": 4, "C*": 4}, "sunlight_absorbed_by_an_opaque_piece_percent": 47, "daylight_through_a_10_nm_film_percent": 27, "width_of_hyperbolic_range_eV": 0.0, "absorption_of_a_small_sphere_in_water_um2_per_um3": {"400 to 700 nm": 21, "700 to 1350 nm": 7.5}, "mean_interband_ε2_from_800_to_2500_nm": 25}, "structure": {"cell": {"a": 6.013, "c": 19.713}, "sites": [["Ba", "6c", 0, 0, 0.274], ["Pd", "18h", 0.1577, 0.8423, 0.1116], ["In", "3a", 0, 0, 0], ["B", "3b", 0, 0, 0.5]], "relaxed_in": "r²SCAN", "starting_structure": "a calculated one from the Alexandria database"}, "ground_state": {"method": "r²SCAN", "program": "dft", "energy_above_hull_meV_per_atom": 39, "magnetic_order": "none"}, "notes_on_the_results": {"notes": ["The free electrons' plasma energy is 3.20 eV (3.3 across c and 3.0 along c). The mean ε₁ first rises through zero at 0.69 eV, but with an ε₂ of 34 that is too damped to count as a plasmon. The lowest zero that is sharp, or has little loss, is the plasmon at 10.86 eV.", "Up to 8 eV, the mean ε₂ of the transitions between bands has local peaks of 21 at 2.0 eV and 4.3 at 7.4 eV. It is already over 1 at 0.3 eV, the lowest energy that is looked at, so no onset is given. A clear window, in which it stays under 1 just above the plasmon, is looked for only where the plasmon lies under 5 eV.", "At 633 nm, by axis, ε is −0.40 + 25i across c and 7.5 + 15i along c. Depending on the polarisation, it reflects 57% across c and 44% along c, a contrast of 14 points by the unrounded values.", "Between 0.5 and 5 eV, a small sphere of it in water absorbs with its most prominent peak at 1.51 eV, where its cross-section for each volume is 11 μm² per μm³ and ε is −0.35 + 10i for the polarisation that absorbs most. By 5 eV that cross-section has risen further, to 78. The sphere's plasmon needs ε₁ near −3.5 and a small ε₂.", "From 5.60 eV to 6.47 eV, ε₁ is negative for one polarisation and positive for another, and that is the widest of several such stretches. But to count as hyperbolic it has to be larger in size than ε₂ in both, and no such range is 0.05 eV wide. Within that stretch it comes nearest at 6.06 eV, where ε is 0.66 + 4.3i across c and −0.64 + 4.2i along c."]}, "run_times": {"this_property": ["r²SCAN single point with independent-particle optics (10 atoms, 320 k-points, 172 bands, k·p interpolation between the k-points): 1.7 min on 4 vCPUs (AMD EPYC)."]}}